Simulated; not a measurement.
{"formula": "Ba3Cu", "space_group": "P4/mmm", "property": "magnetic ground state among collinear orders", "method": {"name": "r²SCAN", "program": "dft", "known_error": "On metals with no moment on V to Ni or in an f shell in our tests, it told rightly whether a magnet has a net moment or is an antiferromagnet in 4 of 7, gave moments to 7 of 18 that have no magnetic order, and made weak magnets' moments several times too large. Its competing phases and elements may have used any of our builds. Put on one zero, their energies agreed within 0.13 meV per atom in nine of ten, but about one magnetic run in fifty ended in another state."}, "notes": ["The moments are spins alone, and a site's is that within a sphere whose radius is about 0.4 of its atom's shortest bond.", "A label such as Ba1 counts that element's sites, in the structure's order.", "The polarisation is averaged over about 0.1 eV."], "caution": "Some of these results are doubtful; see the notes after them.", "structure": {"cell": {"a": 4.077, "c": 11.147}, "sites": [["Ba", "1a", 0, 0, 0], ["Ba", "2h", 0.5, 0.5, 0.3343], ["Cu", "1b", 0, 0, 0.5]], "relaxed_in": "r²SCAN", "starting_structure": "a calculated one from the Alexandria database"}, "values": {"magnetic_order": "ferromagnetic", "kind_of_order_is_decided_in_this_method": false, "net_moment_μB_per_formula_unit": 0.07, "magnetisation_T": 0.004, "site_moments_μB": {"Ba1": 0.11, "Cu": -0.07}, "spin_polarisation_at_fermi_level_percent": 2, "list_of_orders": [{"order": "parallel spins", "energy_meV_per_magnetic_atom": 0}, {"order": "no moments", "energy_meV_per_magnetic_atom": 22}]}, "ground_state": {"method": "r²SCAN", "program": "dft", "energy_above_hull_meV_per_atom": 69}, "notes_on_the_results": {"notes": ["A rougher run with slight opposed spins ended close enough in energy to parallel spins that those may not be the lowest, so the kind of order isn't decided.", "By their coarse meshes of k-points, the list's energies can be several meV off.", "Another structure of this formula, one from Alexandria in space group Cmcm, lies 13 meV per atom below the crystal.", "DFT often gives a metal weak moments that the real one lacks, so this one's may not be real.", "This is the lowest state found from five collinear starts. The list's distances and energies, per Cu, are from rougher runs with fewer k-points, on the structure relaxed from parallel spins. With the two compared states relaxed and with the full k-points, the best other state lies 9.8 meV per Cu higher. One rougher run, whose opposed spins are slight within the atomic spheres, ended 4.3 meV per Cu above parallel spins, and isn't counted among the other states. So parallel spins may lead by less or not at all."]}}